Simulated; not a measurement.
{"formula": "YCo5Ga7", "space_group": "Imm2", "property": "orbital make-up of the electronic states", "method": {"name": "r²SCAN, with Löwdin's projections of the states", "program": "our DFT code", "known_error": "In our tests on 61 crystals, our DFT code and VASP agreed within 0.05 eV on a centre and 1 point on a share nine times in ten, but another choice of orbitals often changes a share by 10 to 60% of itself, and typically moves a centre by 0.1 eV, or by 0.3 for an early metal's d and 0.7 for a metal's p."}, "notes": ["Our DFT code projects the states on free atoms' orbitals, made orthogonal by Löwdin's method, and our own script averages over energy, so counts and shares are approximate.", "A shell's centre is the mean energy of the middle 80% of its filled states, over all its element's atoms, and its marks are the means around their 10% and 90% points. Its count includes its share of the bonds, so a formally empty shell has one too.", "Energies are from the Fermi level, and states are counted down to −12 eV, or −17 for Y 4d, Ga 4s and Ga 4p. A shell may have gaps between its marks, so its centre is a mean and needn't be a level. Weight in a distant band can pull a mark far out, and the centre too.", "Densities of states are of both spins, and are converged to about 5%, except beside narrow peaks and in dips. Those at the Fermi level are averaged over about 0.1 eV, so beside a steep edge they take in its tail.", "The rest of the states lies in shells that aren't named, such as most elements' outer s, or in no orbital, as between the atoms. Most metals' empty p shells aren't projected on, so their neighbours' counts and shares take in part of that weight.", "The d shell of Y is wide enough to take in part of the neighbours' states, so its weight in the filled states and at the Fermi level can be too high.", "The remaining notes are on the crystal's structure and ground state.", "r²SCAN puts the magnetic metals Cr, Fe and Co too low in energy beside many of their compounds, so one that has been made can seem unstable, most of all where that element is among its competing phases.", "r²SCAN can give a metal moments that are too large, or that the real one lacks, and can choose the wrong order."], "values": {"filled_shells": {"Y 4d": {"electrons_per_atom": 2.4, "centre_eV": -2.95, "lower_mark_eV": -7.4, "upper_mark_eV": -0.5}, "Co 3d": {"electrons_per_atom": 7.8, "centre_eV": -2.33, "lower_mark_eV": -4.2, "upper_mark_eV": -0.7}, "Ga 4s": {"electrons_per_atom": 1.1, "centre_eV": -6.96, "lower_mark_eV": -10.6, "upper_mark_eV": -2.6}, "Ga 4p": {"electrons_per_atom": 2.3, "centre_eV": -4.1, "lower_mark_eV": -8.9, "upper_mark_eV": -1.0}}, "states_at_the_fermi_level_per_eV_per_atom": 0.44, "mean_states_per_eV_per_atom_in_ranges_from_the_fermi_level": {"−1.5 to 0 eV": 0.71, "−0.3 to 0 eV": 0.6, "0 to 0.3 eV": 0.46, "0 to 1.5 eV": 0.52}, "shares_at_the_fermi_level_percent": {"Co 3d": 65, "Ga 4p": 20, "Y 4d": 7, "Ga 4s": 4, "the rest": 4}, "states_at_the_fermi_level_per_eV_per_atom_of_its_element": {"Y 4d": 0.39, "Co 3d": 0.75, "Ga 4s": 0.032, "Ga 4p": 0.17}}, "structure": {"cell": {"a": 4.932, "b": 8.659, "c": 8.496}, "sites": [["Y", "2a", 0, 0, 0], ["Co", "2b", 0, 0.5, 0.275], ["Co", "8e", 0.2445, 0.2556, 0.7526], ["Ga", "2a", 0, 0, 0.3531], ["Ga", "2a", 0, 0, 0.662], ["Ga", "2b", 0, 0.5, 0.7336], ["Ga", "4d", 0, 0.2988, 0.4931], ["Ga", "4d", 0, 0.3466, 0.0175]], "relaxed_in": "r²SCAN", "starting_structure": "a calculated one from the Alexandria database"}, "ground_state": {"method": "r²SCAN", "program": "our DFT code", "energy_above_hull_meV_per_atom": 39, "magnetic_order": "ferromagnetic"}, "notes_on_the_results": {"notes": ["Within 1.5 eV of the Fermi level the density of states, per eV and atom and averaged over about 0.1 eV, is highest (0.98) at the lower end of that range. Within 1.5 eV of the Fermi level it is lowest (0.32) at +1.15 eV."]}, "run_times": {"this_property": ["Our DFT code, r²SCAN single point with density of states (13 atoms, 8×8×8 k-mesh, 15×15×15 k-mesh for the density of states, spin-polarised): 4.6 min on 16 vCPUs (AMD EPYC)."]}}